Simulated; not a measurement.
{"property": "adsorption energy", "adsorbate": "HfCl4", "adsorbate_name": "hafnium tetrachloride", "adsorbate_formula": "Cl4Hf", "surface": "bare RuAl(110)", "series": ["Adsorption of compounds of Hf on bare RuAl(110), changing the ligands", "Adsorption of the compounds MCl4 on bare RuAl(110), changing the central atom M", "Adsorption of HfCl4 on bare silicides and aluminides, changing the compound"], "definition": "The energy of the slab with one adsorbate, less those of the relaxed clean slab and the free adsorbate, so that a negative one means binding. It has no zero-point, thermal or spin–orbit term.", "method": "Plane-wave PAW DFT, with a dipole correction and Gaussian smearing of 0.2 eV, extrapolated to none. r²SCAN+rVV10 relaxed the slabs at a cutoff of 570 eV with a shifted 2×2 mesh, and their energies are single points with a Γ-centred 3×3 mesh. rev-vdW-DF2 and vdW-DF2 each relaxed the lowest structure and its references again, with no search of its own (so a looser form may be lower in it) and with the slab scaled to its own lattice, at 510 eV (570 for vdW-DF2). The free adsorbate is in a box, at Γ with 0.01 eV of smearing. The DFT code's cutoffs are the middle of a smooth edge, and its single points have its search for lower electronic states. The slab's runs have no spin, though r²SCAN+rVV10 would lower the clean one's free energy at this smearing by 0.04 eV by making it magnetic, which is probably an artefact.", "slab": "The slab was cut from the bulk crystal, with 4 atomic layers. The lowest 2 are held at the bulk's places. Its cell has 32 Ru and 32 Al, and one adsorbate on one side, which is 1.00 per nm².", "search": "The learned potential PET-MAD with D3 and another learned potential proposed poses from 208 starts and 48 further moves. DFT took a few steps in 11 trials, and went on to relax 6. The search was for the whole molecule, and didn't look for its reactions, whose products may lie much lower. Starts were put in contact, so a barrier may lie between the gas and a structure here.", "known_errors": "Against 16 measured energies of NH₃ and small organic molecules on Cu, Ag, Au and Pt, r²SCAN+rVV10 failed our check. It missed them by 0.22 eV on average (31% of their mean), always binding too strongly, and changes between like cases by 0.22 eV (42%). The other methods' errors in the energies were 11% in rev-vdW-DF2, 34% in vdW-DF2 and 55% in RPBE (4 cases). None of those adsorbates had Cl or Hf. Against the RPA on its own structures, on Cu, Ru, Mo and TiN, r²SCAN+rVV10 bound molecules more strongly by 0.42 eV on average (44%, in 38 cases), and atoms and radicals by 0.45 eV (12%, in 17). rev-vdW-DF2 did so by 21% and 13%. In 70 random cases, two searches that were at least as thorough as this one differed by over 0.05 eV in five (by up to 1.2 eV, or about 50%), and in a sixth only one of them found a minimum with the molecule whole. So a lower structure is missed in a few per cent or more. In 25 cases, 1.3 to 2 times the area moved the energy by 0.02 eV on average (1%), and 0.19 at most. On ten metallic faces two more held layers moved CO's and O's energies by 0.06 eV on average (2%), and by 0.13 at most.", "adsorption_energy_eV": {"r²SCAN+rVV10": -2.58, "rev-vdW-DF2": -2.21, "vdW-DF2": -1.04}, "agreement": "The 3 functionals agree on the sign. They span 1.54 eV, or 60% of r²SCAN+rVV10's value.", "lower_product_from_another_start": {"about": "So in r²SCAN+rVV10 the whole adsorbate is at best metastable. The barrier to this wasn't calculated and may be high, and other products may lie lower.", "binding": "It is split into Cl3Hf (bonded to the surface's Al and Ru) and Cl (bonded to the surface's Al and Ru). Within the adsorbate 1 Hf–Cl bond opened.", "energy_from_the_same_zero_eV": {"r²SCAN+rVV10": -2.67, "rev-vdW-DF2": -2.37, "vdW-DF2": -1.27}}, "log10_of_the_desorption_rate_per_s": {"about": "Only an estimate, which takes the binding energy for the barrier. Its prefactor of 1e16 per second is assumed, and could be off by two or three powers of ten. Each 0.1 eV of error in the energy is about another, and r²SCAN+rVV10 mostly binds too strongly, so the true rate is probably higher, and may lie outside the range. A reaction may come first.", "150 °C": {"r²SCAN+rVV10": -15, "range_over_the_functionals": [-15, 4]}, "300 °C": {"r²SCAN+rVV10": -7, "range_over_the_functionals": [-7, 7]}}, "in_r²SCAN+rVV10": {"geometry": {"about": "A bond here is a distance within 0.4 Å of the sum of two covalent radii, or 0.3 Å with H.", "binding": "Its Hf is bonded to 1 Al of the surface; 4 of its Cl are each bonded to 1 Ru of the surface.", "bonds_to_the_surface": {"adsorbate Hf (which had bonds to 4 Cl) to surface Al": {"ang": [2.57], "bond_index_ICOBI": [0.53]}, "adsorbate Cl (which had bonds to 1 Hf) to surface Ru": {"ang": [2.5, 2.5, 2.5, 2.5], "bond_index_ICOBI": [0.26, 0.26, 0.26, 0.26]}}, "height_of_its_lowest_Hf_over_the_outermost_Al_and_Ru_ang": 2.24, "its_most_changed_bonds_free_and_adsorbed_ang": {"Hf–Cl": [[2.3, 2.462], [2.3, 2.462], [2.3, 2.461], [2.3, 2.461]]}, "largest_move_in_the_slab_but_for_H_ang": {"Al": 0.33}, "shortest_distance_to_its_periodic_images_ang": 5.56}, "parts_of_the_energy_eV": {"straining_the_slab": 0.81, "straining_the_adsorbate": 2.77, "between_its_periodic_images_without_the_slab": 0.01, "joining_the_two_in_those_shapes": -6.17}, "rVV10's_term_within_the_whole_eV": -0.7, "bader_charges_e": {"net_on_the_adsorbate's_atoms": -0.7, "at_its_closest_bonds_before_and_after": {"adsorbate Hf (which had bonds to 4 Cl)": [2.39, 1.8], "surface Al": [1.72, 1.71], "adsorbate Cl (which had bonds to 1 Hf)": [-0.6, -0.62], "surface Ru": [-1.84, -1.54]}}, "dipole_of_the_free_adsorbate_debye": 0.01, "work_function_clean_and_covered_eV": [4.82, 4.81], "d_band_centre_of_the_clean_site_from_the_fermi_level_eV": {"Ru": -0.92}, "vibrations": {"about": "Harmonic and unscaled. The slab is fixed but for atoms bonded to the adsorbate (unless 6.5 or more times as heavy as their partner), so some modes are partly the slab's. The zero-point change is with all of it fixed. The adsorbed list has only modes with over 12% of their kinetic energy on the adsorbate, so it may lack the Al–Hf stretching against the surface, in which mostly the slab's lighter atom moves. Modes against the surface are rough, and those under 100 cm⁻¹ aren't listed.", "free_per_cm": [398, 396, 396, 383, 103, 103, 103, 103, 103], "adsorbed_per_cm": [294, 283, 277, 266, 209, 197, 192, 179, 146, 137, 124, 120, 120, 108, 103], "change_of_zero_point_energy_on_adsorption_eV": 0.02}, "other_relaxed_structures": [{"binding": "Its Hf is bonded to 2 Al and 2 Ru of the surface; 1 of its Cl is bonded to 1 Ru of the surface; 1 of its Cl is bonded to 2 Ru of the surface.", "closest_bonds": ["adsorbate Hf (which had bonds to 4 Cl) to surface Ru, 2.66 Å", "adsorbate Hf (which had bonds to 4 Cl) to surface Ru, 2.84 Å"], "energy_from_the_same_zero_eV": -2.56}, {"binding": "Its Hf is bonded to 1 Ru of the surface; 3 of its Cl are each bonded to 1 Ru of the surface.", "closest_bonds": ["adsorbate Hf (which had bonds to 4 Cl) to surface Ru, 2.39 Å", "adsorbate Cl (which had bonds to 1 Hf) to surface Ru, 2.51 Å"], "energy_from_the_same_zero_eV": -2.53}, {"binding": "Its Hf is bonded to 1 Ru of the surface; 2 of its Cl are each bonded to 1 Ru of the surface.", "closest_bonds": ["adsorbate Hf (which had bonds to 4 Cl) to surface Ru, 2.37 Å", "adsorbate Cl (which had bonds to 1 Hf) to surface Ru, 2.54 Å"], "energy_from_the_same_zero_eV": -2.53}], "structure": {"about": "In Å, from the slab's nearest atom, with z along the outward normal.", "cell_ang": [[11.907, 0.0, 0.0], [-5.954, 8.42, 0.0], [0.0, 0.0, 27.0]], "adsorbate": ["Hf -1.53 -2.02 2.08", "Cl -3.24 -3.75 2.47", "Cl 0.16 -3.77 2.48", "Cl -3.22 -0.28 2.47", "Cl 0.18 -0.30 2.47"], "nearest_atoms_of_the_slab": ["Ru 0.00 0.00 0.00", "Ru -3.06 -4.05 0.00", "Ru -3.06 0.01 0.00", "Ru 0.00 -4.06 0.00", "Al -1.53 -2.02 -0.49", "Al -4.58 -2.02 -0.23", "Al 1.52 -2.03 -0.23", "Al -4.51 2.19 -0.15", "Al -4.51 -6.23 -0.16", "Ru -6.04 -4.15 -0.17", "Ru 2.98 0.10 -0.17", "Ru -6.05 0.11 -0.17", "Ru 2.98 -4.16 -0.17"]}}, "as_the_other_functionals_relaxed_it": {"rev-vdW-DF2": {"lattice_longer_by_percent": 0.5, "bond_from_its_Hf_to_Al_ang": 2.58}, "vdW-DF2": {"lattice_longer_by_percent": 2.7, "bond_from_its_Hf_to_Al_ang": 2.67}}, "orbital_levels_from_the_vacuum_eV": {"about": "An empty level within 1.2 eV of the vacuum is left out.", "r²SCAN+rVV10": {"free_adsorbate": {"highest_filled": -8.66, "lowest_empty": -2.77}}}, "runs_below": "They are those on the slab with its adsorbate, and any that ran out of memory. The references' had like inputs, and are left out with their warnings. The first steps were stopped after six on purpose, which the DFT code can call a failure.", "run_times": ["relaxations with a learned potential, and not DFT (69 atoms): 23 s on one shared H100.", "search for poses with the learned potential PET-MAD-S 1.6.0 and D3 (69 atoms): 751 s on 16 vCPUs (AMD EPYC).", "r²SCAN+rVV10 first steps from several poses in the DFT code, 4 runs (69 atoms): 154 to 621 s each on 8 vCPUs (AMD EPYC).", "r²SCAN+rVV10 relaxation, 4 runs (69 atoms): 70 to 208 s each on 8 vCPUs (AMD EPYC).", "r²SCAN+rVV10 forces at displaced structures, for vibrations, in the DFT code (69 atoms): 2,954 s on 8 vCPUs (AMD EPYC).", "r²SCAN+rVV10 single point, 5 runs (69 atoms): 249 to 779 s each on 8 vCPUs (AMD EPYC).", "rev-vdW-DF2 relaxation, 2 runs (69 atoms): 91 to 206 s each on 8 vCPUs (AMD EPYC).", "rev-vdW-DF2 single point, 2 runs (69 atoms): 68 to 95 s each on 8 vCPUs (AMD EPYC).", "vdW-DF2 relaxation, 2 runs (69 atoms): 174 to 271 s each on 8 vCPUs (AMD EPYC).", "vdW-DF2 single point, 2 runs (69 atoms): 90 to 96 s each on 8 vCPUs (AMD EPYC)."]}